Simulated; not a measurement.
{"formula": "La2Mg2Zn15", "space_group": "R-3m", "property": "optical response and colour of a metal", "method": {"name": "r²SCAN", "program": "dft", "known_error": "In our tests on 21 metals, its reflectance near 633 nm missed the measured one by 4 percentage points in the median, but by 19 to 28 in copper, TiN and AuAl₂, and in an earlier test by 38 in VN."}, "notes": ["The spectrum is that of independent particles, without local fields or spin–orbit coupling. The free electrons' damping isn't calculated, but taken as 0.1 eV. The transitions between bands are smeared by 0.1 eV, and their lifetimes, which would smooth peaks and dips, are left out.", "A reflectance is a flat surface's at normal incidence, and the colour is that of its mirror reflection in daylight. They and ε are means over polarisations. The film is free-standing and has that mean ε, and the sunlight is AM1.5G. The sphere is far smaller than the wavelength, and a value for a range is a mean over photon energy.", "r²SCAN misplaces the f levels of La, so the transitions from or to them are unreliable.", "The lowest plasmon is taken as the first energy at which ε₁ rises through zero with an ε₂ under 2, or under 5 if that zero is sharp. The strongest peak of energy loss can lie far higher. Over 8 eV ε₁ often grazes zero, so the plasmon can be many eV wide, and another zero could have counted. Its energy hasn't been tested against measurement."], "values": {"unscreened_plasma_energy_of_free_electrons_eV": 3.91, "least_unscreened_plasma_energy_over_polarisations_eV": 3.8, "polarisation_of_plasmon_and_onset": "none, as they are those of the mean ε", "lowest_plasmon_eV": 12.24, "interband_onset_eV": null, "reflectance_percent": {"450 nm": 69, "550 nm": 71, "633 nm": 68, "650 nm": 68}, "permittivity_at_633_nm": {"ε1": -11, "ε2": 36}, "interband_ε2": {"0.5 eV": 84, "0.75 eV": 60, "1 eV": 56, "1.25 eV": 48, "1.5 eV": 39, "2 eV": 35, "3 eV": 13, "5 eV": 5.4}, "plasmonic_quality_−ε1/ε2_at_633_nm": 0.31, "colour_CIELAB": {"L*": 87, "a*": -2, "b*": 1, "C*": 3}, "sunlight_absorbed_by_an_opaque_piece_percent": 31, "daylight_through_a_10_nm_film_percent": 13, "width_of_hyperbolic_range_eV": 0.0, "absorption_of_a_small_sphere_in_water_um2_per_um3": {"400 to 700 nm": 11, "700 to 1350 nm": 3.2}, "mean_interband_ε2_from_800_to_2500_nm": 54}, "structure": {"cell": {"a": 9.121, "c": 13.357}, "sites": [["La", "6c", 0, 0, 0.3416], ["Mg", "6c", 0, 0, 0.1031], ["Zn", "9d", 0.5, 0, 0.5], ["Zn", "18f", 0.2898, 0, 0], ["Zn", "18h", 0.1631, 0.8369, 0.4869]], "relaxed_in": "r²SCAN", "starting_structure": "a calculated one from the Alexandria database"}, "ground_state": {"method": "r²SCAN", "program": "dft", "energy_above_hull_meV_per_atom": 2, "magnetic_order": "none"}, "notes_on_the_results": {"notes": ["The free electrons' plasma energy is 3.91 eV (3.8 across c and 4.1 along c). With the transitions between bands, the lowest plasmon lies at 12.24 eV, where the mean ε₁ rises through zero and ε₂, with the free electrons' part, is 0.61.", "The mean ε₂ of the transitions between bands is already over 1 at 0.3 eV, the lowest energy that is looked at, so no onset is given. A clear window, in which it stays under 1 just above the plasmon, is looked for only where the plasmon lies under 5 eV.", "At 633 nm, depending on the polarisation, it reflects 67% across c and 72% along c, a contrast of 5 points.", "The absorption of a small sphere of it in water has no strong, clear peak between 0.5 and 5 eV, but rises to 76 μm² per μm³ by 5 eV. The sphere's plasmon needs ε₁ near −3.5 and a small ε₂.", "From 1.40 eV to 1.64 eV, ε₁ is negative for one polarisation and positive for another, and that is the widest of several such stretches. But to count as hyperbolic it has to be larger in size than ε₂ in both, and no such range is 0.05 eV wide. Within that stretch it comes nearest at 1.52 eV, where ε is 3.5 + 39i across c and −11 + 42i along c."]}, "run_times": {"this_property": ["r²SCAN single point with independent-particle optics (19 atoms, 200 k-points, 231 bands, k·p interpolation between the k-points): 4.2 min on 4 vCPUs (AMD EPYC)."]}}